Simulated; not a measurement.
{"formula": "ErNiO3", "space_group": "P2_1/c", "property": "Bader charges", "method": {"name": "r²SCAN+U (U = 2.4 eV on Ni), with Bader's analysis of the density", "program": "our DFT code", "known_error": "In our tests on ten compounds of lanthanides with 4f in the core, our DFT code's charge on the lanthanide was 0.03 to 0.08 e higher than VASP's, and no other element's differed by more."}, "notes": ["Sites are numbered by element in the order of the structure's list, and are given only where an element's atoms differ by 0.05 e or more.", "A Bader charge is not an oxidation state: in a salt it's usually smaller, and in an alloy it also counts how the atoms share the space.", "Our own script averages the atoms' charges, and gives any maximum of the density on a bond between two like atoms of a non-metal or metalloid to those atoms.", "The remaining notes are on the crystal's structure and ground state.", "The measured crystal that matches it was made under high pressure, and may be only metastable at normal pressure.", "Er is calculated as trivalent, with its 4f electrons held in the core, so their moment and levels are left out. Its PAW file is pslibrary's, regenerated with an added f projector that was set by agreement with VASP.", "In our tests on oxides of divalent Mn or Ni, the gap in r²SCAN with a U was mostly too narrow, by up to 1.8 eV.", "r²SCAN+U can choose the wrong magnetic order, or give one to a crystal that really has none."], "values": {"mean_charges_e": {"Er": 2.22, "Ni": 1.43, "O": -1.21}, "charges_of_unlike_sites_e": {"Ni1": 1.36, "Ni2": 1.5}, "mean_basin_volumes_Å3": {"Er": 11.9, "Ni": 7.3, "O": 10.9}}, "structure": {"cell": {"a": 5.126, "b": 5.496, "c": 8.959, "beta": 124.74}, "sites": [["Er", "4e", 0.2281, 0.0768, 0.7495], ["Ni", "2a", 0, 0, 0], ["Ni", "2d", 0.5, 0, 0.5], ["O", "4e", 0.1466, 0.1884, 0.4481], ["O", "4e", 0.2611, 0.7039, 0.4449], ["O", "4e", 0.3635, 0.0334, 0.2563]], "relaxed_in": "r²SCAN+U (U = 2.4 eV on Ni)", "starting_structure": "a measured one from the Crystallography Open Database"}, "ground_state": {"method": "r²SCAN+U", "program": "our DFT code", "energy_above_hull_meV_per_atom": 0, "magnetic_order_without_4f_moments": "ferromagnetic"}, "run_times": {"this_property": ["Our DFT code, r²SCAN+U single point with Bader charges (20 atoms, 192 k-points, spin-polarised): 56 s on 16 vCPUs (AMD EPYC)."]}}